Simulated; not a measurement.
{"formula": "CuCdGaS3", "space_group": "Cm", "property": "point defect", "of": {"defect": "Cd on Cu's site"}, "method": {"name": "r²SCAN supercell at one k-point, searched from several starting structures in PBEsol, corrected for its size, and set against HSE06's band edges", "program": "VASP 6.6.1, with our DFT code for the band edges and the permittivity, and pydefect 0.10.1 for the correction", "known_error": "This sort of defect wasn't checked systematically, but donors' levels deeper than 0.1 eV were 0.4 eV from measured ones on average, and anion vacancies' 0.6 eV; formation energies were 0.5 eV off for Schottky and Frenkel pairs, nearly all in halides, and a like calculation of neutral oxygen vacancies was 0.8 eV off."}, "notes": ["Charges from +1 to −1 were calculated, in a supercell of 48 atoms whose images lie 9.5 Å apart. There, at one mean-value k-point, away from Γ, VASP relaxed eleven defect structures with PBEsol, and then, with r²SCAN, the best at each charge that the defect held. A relaxation stops, often at its first step in the second functional, once it is predicted to gain under 4 meV more in the first or 8 meV in the second, and that gain is counted. One that runs out of steps may have up to 50 meV left. The size correction (after Kumagai and Oba) uses a static permittivity of 9.8 to 11.1 by axis.", "Only the nearest neighbours are listed, so longer bonds may be left out.", "The remaining notes are on the crystal's structure and ground state.", "r²SCAN puts Cu's and Ag's filled d levels too high, so such a compound's gap is typically 0.6 to 1.1 eV too narrow, and can close."], "caution": "Some of these results are doubtful; see the notes after them.", "values": {"host_band_gap_eV": 1.42, "stable_charges": [1, 0], "transition_levels": [{"charges": "+1/0", "above_valence_band_eV": 1.39, "below_conduction_band_eV": 0.02, "kind": "shallow donor"}], "formation_energy_with_fermi_level_at_valence_band_top_eV": {"+1": -0.55, "0": 0.84}, "formation_energy_with_fermi_level_in_mid_gap_eV": 0.15, "growth_for_these_energies": {"favours_the_defect": "most", "chemical_potentials_from_elements_at_0_K_eV": {"Cd": -0.43, "Cu": -0.1}, "in_equilibrium_with": ["the phases into which the crystal would decompose, in its place", "solid CdS from the Materials Project", "solid CuGaS₂ from the Materials Project", "solid GaS from the Materials Project"]}, "opposite_growth": {"chemical_potentials_from_elements_at_0_K_eV": {"Cd": -0.96, "Cu": 0.0}, "in_equilibrium_with": ["the phases into which the crystal would decompose, in its place", "solid CdS from the Materials Project", "solid CuGaS₂ from the Materials Project", "solid Cu₂GaS₃ from Alexandria"], "adds_to_formation_energy_eV": 0.64}}, "structure": {"cell": {"a": 12.859, "b": 3.847, "c": 5.548, "beta": 115.39}, "sites": [["Cu", "2a", 0, 0, 0], ["Cd", "2a", 0.3315, 0, 0.3166], ["Ga", "2a", 0.6579, 0, 0.6318], ["S", "2a", 0.1497, 0, 0.87], ["S", "2a", 0.5075, 0, 0.2279], ["S", "2a", 0.8307, 0, 0.6121]], "relaxed_in": "r²SCAN", "starting_structure": "a calculated one, made by putting other elements into a structure from the Materials Project or the Crystallography Open Database and relaxing it with the learned potential PET-OMat"}, "ground_state": {"method": "r²SCAN", "program": "our DFT code", "energy_above_hull_meV_per_atom": 28, "magnetic_order": "none"}, "notes_on_the_results": {"notes": ["Aligned by the mean electrostatic potential, HSE06's valence-band top lies 0.68 eV below r²SCAN's, and its conduction-band bottom 0.17 eV above r²SCAN's, whose gap is 0.57 eV with the supercell's settings. Unless it is said below, a deep level stays put while those edges move, so its depth changes by that edge's shift.", "The level (+1/0) is shallow: no deeper state of its electron was found by a search that began in PBEsol, and a hydrogen-like model with a calculated band mass of 0.16 free-electron masses binds it by roughly 0.021 eV.", "At a charge of +1, it has 4 S at 2.49 to 2.55 Å, where Cu had 4 S at 2.28 to 2.33 Å.", "These energies put the crystal 28 meV per atom above its competing phases of other formulas, which is within the functional's error, so it is taken as level with them, which narrows the chemical potentials' range or fixes them.", "At a charge of −1 the extra electrons spread widely from each of the search's usual starting structures that settled in PBEsol, whose conduction band lies too low. So four distorted starting structures were relaxed again at a k-point where that band lies 0.20 eV higher. The lowest structure that kept those electrons localised was relaxed in r²SCAN at the usual k-point, and kept them there too.", "With the Fermi level at the valence-band top, the formation energy is 3.35 eV at a charge of −1. By these runs that charge is never stable, and in a larger cell the defect may not keep it.", "With the Fermi level less than 0.55 eV above the valence-band top its energy is below zero, so it would form until it had pushed the Fermi level back."]}, "run_times": {"this_property": ["Our DFT code, r²SCAN single point (6 atoms, 64 k-points): 9 s on 4 vCPUs (AMD EPYC).", "Our DFT code, HSE06 single point with band energies (6 atoms, 135 k-points, bands at 1 k-point): 70 s on 16 vCPUs (AMD EPYC).", "Our DFT code, r²SCAN single point with band energies (6 atoms, 144 k-points, bands at 4 k-points): 10 s on 4 vCPUs (AMD EPYC).", "Our DFT code, r²SCAN DFPT Γ-point phonons, permittivity and Born charges with their ground state (6 atoms, 320 k-points, further k-points of its own for the field's response): 63 s on 16 vCPUs (AMD EPYC).", "pydefect, finite-size charge corrections, 14 runs: 2 to 3 s each on 4 vCPUs (AMD EPYC), summing to 31 s.", "Its runs, timed or not, include those on the perfect crystal, and any on an element, but not those behind its hull of competing phases."]}}